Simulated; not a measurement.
{"formula": "VFe2Co", "space_group": "Fm-3m", "property": "band gap", "method": {"name": "HSE06, without phonons or spin–orbit coupling", "program": "dft", "known_error": "In our tests HSE06 closed several narrow gaps, of up to 0.3 eV, and an optical one of 0.75 eV. A zero can also be false where the real crystal has a lower symmetry."}, "notes": ["The remaining notes are on the crystal's structure and ground state.", "r²SCAN puts the magnetic metals Cr, Fe and Co too low in energy beside many of their compounds, so one that has been made can seem unstable, most of all where that element is among its competing phases.", "r²SCAN can give a metal moments that are too large, or that the real one lacks, and can choose the wrong order."], "structure": {"cell": {"a": 5.781}, "sites": [["V", "4a", 0, 0, 0], ["Fe", "8c", 0.25, 0.25, 0.25], ["Co", "4b", 0.5, 0.5, 0.5]], "relaxed_in": "r²SCAN", "starting_structure": "a calculated one from the Alexandria database"}, "values": {"band_gap_eV": 0.0}, "ground_state": {"method": "r²SCAN", "program": "dft", "energy_above_hull_meV_per_atom": 43, "band_gap_eV": 0.0, "magnetic_order": "ferrimagnetic"}, "notes_on_the_results": {"notes": ["Neither spin has a gap at the Fermi level in HSE06."]}, "run_times": {"this_property": ["HSE06 single point with band energies (4 atoms, 7×7×7 k-mesh, bands at 6 k-points, spin-polarised): 28 s on 16 vCPUs (Intel Xeon).", "HSE06 single point (4 atoms, 7×7×7 k-mesh, spin-polarised): 15 s on 16 vCPUs (Intel Xeon).", "Together these used 11 vCPU-minutes."]}}